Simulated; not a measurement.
{"formula": "Ni2MnGa", "space_group": "C2/m", "property": "magnetic ground state among collinear orders", "method": {"name": "r²SCAN", "program": "dft", "known_error": "On metals of V to Ni other than oxides and halides in our tests, it told rightly whether a magnet has a net moment or is an antiferromagnet in 82 of 96, made strong magnets' net moments 14% too large on average, and gave moments to 13 of 22 that have no magnetic order. Its competing phases and elements may have used one too. Put on one zero, their energies agreed within 0.13 meV per atom in nine of ten, but about one magnetic run in fifty ended in another state."}, "notes": ["The moments are spins alone, and a site's is that within a sphere whose radius is about 0.4 of its atom's shortest bond.", "A label such as Ni1 counts that element's sites, in the structure's order.", "The polarisation is averaged over about 0.1 eV.", "Moments that are too large can reverse the polarisation's sign, as they do in iron.", "In our tests r²SCAN made most magnetic metals' net moments too large, a few by over half. A weak moment can be several times too large, and even a large one may not be real."], "caution": "Some of these results are doubtful; see the notes after them.", "structure": {"cell": {"a": 21.205, "b": 5.497, "c": 4.191, "beta": 101.51}, "sites": [["Ni", "4g", 0, 0.2498, 0], ["Ni", "8j", 0.1002, 0.2501, 0.6744], ["Ni", "8j", 0.1997, 0.2499, 0.2414], ["Mn", "2c", 0, 0, 0.5], ["Mn", "4i", 0.2003, 0, 0.738], ["Mn", "4i", 0.4003, 0, 0.8329], ["Ga", "2d", 0, 0.5, 0.5], ["Ga", "4i", 0.1, 0, 0.1674], ["Ga", "4i", 0.3001, 0, 0.2623]], "relaxed_in": "r²SCAN", "starting_structure": "a calculated one from the Open Quantum Materials Database"}, "values": {"magnetic_order": "ferromagnetic", "kind_of_order_is_decided_in_this_method": true, "net_moment_μB_per_formula_unit": 4.59, "magnetisation_T": 1.12, "site_moments_μB": {"Ni1": 0.5, "Ni2": 0.55, "Ni3": 0.52, "Mn1": 3.61, "Mn2": 3.61, "Mn3": 3.6, "Ga1": -0.04, "Ga2": -0.04, "Ga3": -0.04}, "spin_polarisation_at_fermi_level_percent": 13, "list_of_orders": [{"order": "parallel spins", "energy_meV_per_magnetic_atom": 0}, {"order": "spins opposed in all of the Mn2–Mn2 pairs at 3.87 Å, none of the Mn1–Mn3 pairs at 3.89 Å and none of the Mn2–Mn3 pairs at 3.97 Å", "energy_meV_per_magnetic_atom": 26}, {"order": "spins opposed in none of the Mn2–Mn2 pairs at 3.87 Å, all of the Mn1–Mn3 pairs at 3.89 Å and none of the Mn2–Mn3 pairs at 3.97 Å", "energy_meV_per_magnetic_atom": 41}]}, "measured": ["Measured on Ni2MnGa (14M martensite): saturation magnetisation 0.603 T (nominal composition).", "Measured on Ni2MnGa (Heusler, Fm-3m): saturation magnetisation 0.603 T (290 K).", "Measured on Ni2MnGa (Fm-3m): saturation moment per atom 1.04 μB.", "Measured on Ni2MnGa (Fm-3m): saturation moment per atom 1.05 μB."], "ground_state": {"method": "r²SCAN", "program": "dft", "energy_above_hull_meV_per_atom": 0}, "notes_on_the_results": {"notes": ["By their coarse meshes of k-points, the list's energies can be several meV off.", "This is the lowest state found from 27 collinear starts. The list's distances and energies, per magnetic atom, are from rougher runs with fewer k-points, on the structure relaxed from parallel spins. With the two compared states relaxed and with the full k-points, the best other state of short period lies 40 meV per magnetic atom higher. An order that turns over less often, as with two layers up and two down, lies closer to parallel spins, at +26 meV per magnetic atom in the rougher runs, but isn't counted as the best other state. The list leaves out further states, from +44 up. The atoms that count as magnetic here are 4/5 of the Ni and all of the Mn."]}}